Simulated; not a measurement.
{"formula": "Sc(SeH)Se", "space_group": "Pmn2_1", "property": "refractive index and optical absorption", "method": {"name": "r²SCAN+rVV10 by independent particles, moved to HSE06's gap, without excitons, local fields, phonons or spin–orbit coupling", "program": "dft", "known_error": "In our tests on 54 crystals with direct gaps over 1.2 eV, it missed the refractive index measured below the gap by 3% on average, while Abbe numbers were about a quarter too high, and absorption near the edge was often only half the measured."}, "notes": ["Local fields would lower the index and the absorption most for light polarised perpendicular to its layers. In our tests on four layered semiconductors, that index less the one within the layers was 0.2 to 0.6 too high, so a large birefringence may be half the real one, and a small one many times too small or of the wrong sign.", "The onsets share the error of HSE06's gap. In our tests on 150 semiconductors to which it gave 1 to 4 eV, HSE06 missed the measured gap by 0.3 eV on average, and was up to about 1 eV too narrow in ionic ones."], "caution": "Some of these results are doubtful; see the notes after them.", "structure": {"cell": {"a": 3.888, "b": 8.125, "c": 5.332}, "sites": [["Sc", "2a", 0, 0.1236, 0], ["H", "2a", 0, 0.5976, 0.2638], ["Se", "2a", 0, 0.1143, 0.5012], ["Se", "2a", 0, 0.6434, 0.5306]], "relaxed_in": "r²SCAN+rVV10", "starting_structure": "a calculated one from the Alexandria database"}, "values": {"refractive_index_at_long_wavelengths": 2.53, "electronic_permittivity": 6.38, "refractive_index_at_589_nm": 2.83, "refractive_index_at_589_nm_by_polarisation": {"along a": 2.81, "along b": 2.55, "along c": 3.11}, "birefringence_at_long_wavelengths": 0.29, "birefringence_at_589_nm": 0.564, "abbe_number": null, "onset_of_direct_absorption_at_1_per_μm_eV": 2.37, "onset_above_band_gap_eV": 0.77, "onset_of_direct_absorption_at_10_per_μm_eV": 2.79, "direct_absorption_at_589_nm_per_μm": 0, "efficiency_of_an_ideal_solar_cell_0.5_μm_thick_by_direct_absorption_percent": 9.3}, "ground_state": {"method": "r²SCAN+rVV10", "program": "dft", "energy_above_hull_meV_per_atom": 17, "magnetic_order": "none"}, "notes_on_the_results": {"notes": ["Every transition is moved up by 0.58 eV, which makes the least direct gap 2.03 eV, as in HSE06. The band gap in HSE06 is 1.61 eV, and without phonons nothing is absorbed between the two.", "The transition across r²SCAN+rVV10's least direct gap, at Γ, is forbidden or nearly so: its Kane energy 2|p|²/m is under 0.01 eV. The first transition at that point whose mean Kane energy is 1 eV or more lies 0.68 eV higher.", "Direct absorption that is under 1 per μm, but can still matter in a thick piece, begins at the least direct gap of 2.03 eV.", "Some polarisation reaches 1 per μm at 2.35 eV, and at 2.83 eV all of them do, a spread of 0.49 eV. By axis, it is first reached at 2.70 eV along a, 2.83 eV along b and 2.35 eV along c.", "Up to 9 eV, the mean ε₂, smoothed by 0.1 eV, has peaks of 6.5 at 3.4 eV and 7.2 at 5.6 eV.", "The mean index rises by 0.3523 from 656 to 486 nm, for an Abbe number of 5.2, which doesn't count, since the crystal absorbs at or near those wavelengths.", "Sunlight (AM1.5G) offers 25.2 mA/cm² above the band gap of 1.61 eV, of which a film 500 nm thick on a mirror, with no reflection at its front, absorbs 8.0 by direct transitions. With only the radiative loss of a perfect absorber with that gap, a film's efficiency would be 9.3%. With so indirect a gap a real film also absorbs with a phonon's help, as silicon does, and could be far more efficient.", "Spin–orbit coupling, which is left out, narrows the band gap by 0.08 eV, and may move the onsets by as much.", "The remaining notes are on the crystal's structure and ground state.", "At its size, the gap in r²SCAN+rVV10 is typically 20 to 40% too narrow, by our tests, and can be under half the real one."]}, "run_times": {"this_property": ["HSE06 single point with band energies (8 atoms, 108 k-points, bands at 4 k-points): 25 s on 16 vCPUs (Intel Xeon).", "r²SCAN+rVV10 single point with independent-particle optics (8 atoms, 108 k-points, 87 bands, k·p interpolation between the k-points): 55 s on 4 vCPUs (Intel Xeon).", "r²SCAN+rVV10 single point with independent-particle optics (8 atoms, 108 k-points, 1 k-point for the optics, 22 empty bands): 36 s on 4 vCPUs (Intel Xeon).", "Together these used 13 vCPU-minutes."]}}